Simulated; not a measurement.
{"formula": "MnInCl6", "space_group": "C2", "property": "one free layer's structure and bands, and the energy to peel it off the crystal", "method": {"name": "r²SCAN+U+rVV10 (U = 1.7 eV on Mn), with HSE06 for the gap that is marked so", "program": "dft", "known_error": "Layers with moments or a Hubbard U are all but untested against measurement, and in our tests of r²SCAN+rVV10 on others its exfoliation energies lay within the wide scatter of measurements for three crystals and 35% under the one measurement for a fourth, the gaps of 11 monolayers were on average a fifth narrower than tunnelling spectra give on a substrate (which itself narrows them), and the ionisation energies of three dichalcogenides were within 0.15 eV of the usual values on a substrate, so that with the narrow gaps their affinities came out 0.4 to 0.6 eV too large, while wide-gap BN's ionisation energy was 1.5 eV too small. Those tests were all without HSE06."}, "notes": ["Here k is in the reciprocal vectors of the layer's cell.", "The layer's gap and levels depend on the Hubbard U, and on the program: in our tests on three such layers, two programs' gaps differed by 0.03 to 0.5 eV.", "The layer's values leave out spin–orbit coupling.", "The free layer keeps the order of spins that it has within the crystal, and no other was tried.", "The shortest contact between the crystal's layers is Cl–Cl.", "The layer was relaxed with about 14 Å of vacuum between its images, keeping its symmetry, and wasn't tested for distortions or unstable vibrations. Its cell is converged to about 0.3% by its stress, with any steps made between relaxations in fixed cells.", "The space group and the ground state are the bulk crystal's, as are the sizes of the errors in the later notes, though their warnings about the method hold for the layer too.", "The remaining notes are on the crystal's structure and ground state.", "In our tests on five chlorides and bromides, the gap in r²SCAN with a U was up to 1.5 eV too narrow.", "r²SCAN+U+rVV10 can choose the wrong magnetic order, or give one to a crystal that really has none."], "caution": "Some of these results are doubtful; see the notes after them.", "values": {"exfoliation_energy_meV_per_Å2": 11.9, "exfoliation_energy_meV_per_atom": 51, "layer_band_gap_eV": 0.65, "layer_gap_is_direct": null, "layer_least_direct_gap_within_one_spin_eV": 0.69, "layer_least_direct_gap_at": "a point near k = (0.35, −0.17)", "layer_band_gap_hse06_eV": 1.7, "layer_ionisation_energy_eV": 7.56, "layer_electron_affinity_eV": 6.91, "layer_magnetic_order": "ferromagnetic", "layer_net_moment_μB_per_formula_unit": 4.0, "layer_thickness_between_outermost_nuclei_Å": 2.9, "layer_strain_when_freed_percent": {"least": 0.1, "greatest": 0.2}, "layer_spacing_in_the_crystal_Å": 5.82, "shortest_contact_between_layers_Å": 3.59}, "structure": {"free_layer": {"layer_group_in_its_standard_setting": "c211", "cell": {"a": 6.136, "b": 6.336, "gamma": 118.96}, "columns": ["element", "x", "y", "height_Å", "moment_within_its_sphere_μB"], "atoms": [["Mn", 0.0002, 0.0003, 0.0, 3.77], ["In", 0.3246, 0.6492, 0.0, 0.01], ["Cl", 0.025, 0.7005, -1.452, 0.0], ["Cl", 0.3181, 0.324, -1.419, 0.01], ["Cl", 0.6927, 0.9885, -1.343, -0.06], ["Cl", 0.2957, 0.9885, 1.343, -0.06], ["Cl", 0.006, 0.324, 1.419, 0.01], ["Cl", 0.6755, 0.7005, 1.452, 0.0]], "relaxed_in": "r²SCAN+U+rVV10 (U = 1.7 eV on Mn)"}, "bulk_crystal": {"cell": {"a": 6.132, "b": 11.066, "c": 6.087, "beta": 106.92}, "sites": [["Mn", "2a", 0, 0, 0], ["In", "2a", 0, 0.6759, 0], ["Cl", "4c", 0.2267, 0.8387, 0.2452], ["Cl", "4c", 0.2367, 0.0053, 0.7712], ["Cl", "4c", 0.2441, 0.152, 0.2476]], "relaxed_in": "r²SCAN+U+rVV10 (U = 1.7 eV on Mn)", "starting_structure": "a calculated one from the Open Quantum Materials Database"}}, "ground_state": {"method": "r²SCAN+U+rVV10", "program": "dft", "energy_above_hull_meV_per_atom": 17, "magnetic_order": "ferromagnetic", "kind_of_order_is_decided_in_this_method": false}, "notes_on_the_results": {"notes": ["The layer's gap comes out indirect, with its valence top at Γ and its conduction bottom at a point near k = (0.39, −0.19), but by under 0.1 eV, too little for the method to settle.", "In HSE06, by the DFT code, at the same positions and without spin–orbit coupling, the layer's gap is 1.70 eV. The crystal's gap in HSE06 is 1.48 eV.", "Its electrons with a Hubbard U keep the orbitals that they fill in the crystal.", "The remaining notes are on the crystal's structure and ground state.", "The magnetic order is undecided, since the lowest states are too close to rank with confidence.", "The gap depends on the order: in r²SCAN+U+rVV10 and on the same k-points, another state, with opposed spins and no net moment, has a gap that is 0.13 eV wider."]}, "run_times": {"this_property": ["r²SCAN+U+rVV10 single point, 8 runs (8 atoms, 175 k-points, spin-polarised): 7 to 26 s each on 16 vCPUs, summing to 2.0 min.", "r²SCAN+U+rVV10 single point, 2 runs (8 atoms, 25 k-points, spin-polarised, cell with vacuum): 41 s each on 4 vCPUs (Intel Xeon).", "r²SCAN+U+rVV10 relaxation in a fixed cell, 4 runs (8 atoms, 25 k-points, spin-polarised, cell with vacuum): from 13 s (6 steps) to 32 s (5 steps) on 16 vCPUs, summing to 93 s.", "r²SCAN+U+rVV10 single point with band energies, 2 runs (8 atoms, 25 k-points, spin-polarised, cell with vacuum): 22 s (bands at 105 k-points) and 28 s (bands at 49 k-points) on 16 vCPUs.", "HSE06 single point with band energies, 2 runs (8 atoms, spin-polarised): 28 s (36 k-points, bands at 8 k-points) and 2.0 min (12 k-points, bands at 6 k-points, cell with vacuum) on 16 vCPUs (Intel Xeon).", "Together these used 1.9 vCPU-hours."]}}